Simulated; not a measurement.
{"reaction": "SiHMe3 → SiMe3 + H", "what": "Loss of H from trimethylsilane as a radical, in the gas", "ligands": {"Me": "methyl"}, "about": "Each species is calculated as one uncharged molecule in vacuum, in its lowest form found, whatever its form in a real solid, liquid or vapour. Molecules are chosen to fill series, and some have never been made.", "series": ["Loss of H from MHMe3 as a radical, in the gas", "Loss of X from SiMe3X as a radical, in the gas", "Loss of H from SiHZ3 as a radical, in the gas", "Loss of H from SiHₙMe₄₋ₙ as a radical, in the gas"], "method": {"program": "The DFT code, in Gaussian basis sets, with all electrons and scalar relativity (X2C).", "structures": "Shapes, conformers and spins were searched with the learned potential OrbMol-v2. The lowest few of each spin were then relaxed in PBE0-D3(BJ), which also gave the harmonic vibrations. That used x2c-TZVPPall on C and H, and the energies' basis on other atoms.", "energies": "Single points on those structures, each with a search for lower electronic states, in x2c-TZVPPall (quadruple zeta from K on) with added diffuse functions, and with no counterpoise correction. Open shells are unrestricted, and so is a singlet where that lowers it. Each species has the spin that is lowest in ωB97M-V, which is the main method. ωB97M(2) is a double hybrid.", "CCSD(T)": "On restricted Hartree–Fock orbitals, in x2c-TZVPPall, plus MP2's change on going to x2c-QZVPPall with added diffuse functions. Hf to Hg instead have cc-pwCVTZ-PP and cc-pwCVQZ-PP, with core potentials. The valence is correlated, with any shells just under it, and the rest is frozen. It isn't extrapolated to a complete basis.", "thermal_terms": "An ideal gas at 1 bar, of rigid rotors with PBE0-D3(BJ)'s unscaled harmonic vibrations. The entropy of modes under about 100 cm⁻¹ is damped by Grimme's formula. Only one conformer counts, so entropies and free energies of floppy molecules are rough. All the methods share these terms, and the spin–orbit shift.", "charges_and_bond_orders": "Intrinsic charges and spin populations come from the DFT code's own form of intrinsic atomic orbitals, and bond orders are Wiberg–Mayer indices in similar orbitals.", "spin_orbit_coupling": "Only degenerate radicals' first-order lowering is counted, from their PBE0 orbitals, or for a free atom from the DFT code's built-in PBE atom."}, "check_against_measurements": "On 36 measured main-group bond enthalpies (nearly all to H, halogens or alkyls, and none of them to Ga or In), ωB97M-V is off by a mean of 10 kJ/mol (3.1%), and passes the marks that were set beforehand. Its changes between like molecules are 18% off, and 40 of the 40 clear ones have the right sign. The other methods' mean errors are PBE0-D3(BJ) 4.7% on 39, r²SCAN-D4 5.4% on 39, ωB97M(2) 3.3%, CCSD(T) 3.3% on 38. Cases that the two ωB97M functionals were probably fitted to don't count for those.", "check_of_the_search": "Of 139 random reactions that were searched again, with 2.5 times the effort and other random starts, 0 of 263 species and 2 of 32 saddles came out over 4 kJ/mol lower. The largest fall in a barrier was 41 kJ/mol (13%). The reaction enthalpies moved by a mean of 0.1 kJ/mol (0.04%). That leaves out 1 whose repeat hadn't ended.", "products_less_reactants": {"enthalpy_at_298_K_kJ_per_mol": {"ωB97M-V": 399.4, "PBE0-D3(BJ)": 373.8, "r²SCAN-D4": 375.7, "ωB97M(2)": 397.2, "CCSD(T)": 394.9}, "agreement": "The 5 values agree on its sign. They span 26 kJ/mol, or 6% of ωB97M-V's.", "its_parts_kJ_per_mol": {"ωB97M-V electronic energy": 417.6, "spin–orbit shift": 0.0, "PBE0-D3(BJ) zero-point energy": -24.1, "heating to 298 K": 6.0}, "PBE0-D3(BJ)_entropy_at_298_K_J_per_mol_K": 120, "ωB97M-V_Gibbs_energy_at_1_bar_kJ_per_mol": {"298 K": 364, "500 K": 339, "700 K": 313}, "D3(BJ)_dispersion's_part_of_PBE0's_value_kJ_per_mol": 0.8}, "the_broken_bond_in_PBE0-D3(BJ)": {"ligand": "H", "distances_Å": {"Si–H": 1.493}, "bond_order": 0.92, "relaxed_force_constant_N_per_m": 271, "ligand's_intrinsic_charge_e": -0.16, "ligand's_Bader_charge_e": -0.69, "electronic_energy_to_part_the_unrelaxed_fragments_kJ_per_mol": 391, "their_relaxation_afterwards_kJ_per_mol": {"the rest": 0, "the ligand": 0}}, "ceilings_on_the_rate": {"method": "A rough ceiling, as no path was searched: the equilibrium constant, times the rate at which the two products would rejoin if every collision of hard spheres 5 Å across did so, and at most kT/h. A barrier to rejoining, a change of spin or the need to line up makes the real rate lower, perhaps by powers of ten. It's the forward rate alone, in the high-pressure limit, so a small molecule at a reactor's pressure can be far slower, and a surface far faster. The rates aren't checked against measurements, and an error of 10 kJ/mol changes one 8-fold at 300 °C. The methods share their entropies, whose error can be tenfold too, and isn't in the spread.", "200 °C": {"log10_of_the_rate_per_s": {"ωB97M-V": -27.2, "PBE0-D3(BJ)": -24.4, "r²SCAN-D4": -24.6, "ωB97M(2)": -26.9, "CCSD(T)": -26.7}, "spread_across_methods_in_powers_of_ten": 2.8, "in_ωB97M-V": {"set_by": "the products' parting", "ΔH_kJ_per_mol": 402, "log10_of_the_prefactor_of_exp(−ΔH/RT)_per_s": 17.2}}, "300 °C": {"log10_of_the_rate_per_s": {"ωB97M-V": -19.5, "PBE0-D3(BJ)": -17.1, "r²SCAN-D4": -17.3, "ωB97M(2)": -19.3, "CCSD(T)": -19.1}, "spread_across_methods_in_powers_of_ten": 2.3, "in_ωB97M-V": {"set_by": "the products' parting", "ΔH_kJ_per_mol": 403, "log10_of_the_prefactor_of_exp(−ΔH/RT)_per_s": 17.2}}, "400 °C": {"log10_of_the_rate_per_s": {"ωB97M-V": -14.1, "PBE0-D3(BJ)": -12.1, "r²SCAN-D4": -12.2, "ωB97M(2)": -13.9, "CCSD(T)": -13.7}, "spread_across_methods_in_powers_of_ten": 2.0, "in_ωB97M-V": {"set_by": "the products' parting", "ΔH_kJ_per_mol": 403, "log10_of_the_prefactor_of_exp(−ΔH/RT)_per_s": 17.2}}}, "species": [{"species": "SiHMe3", "name": "trimethylsilane", "formula": "C3H10Si", "spin": "singlet", "starts_relaxed": {"by the learned potential": 16, "by DFT, until clearly higher": 1}, "in_PBE0-D3(BJ)": {"bonds_to_the_centre": [{"ligand": "H", "count": 1, "distances_Å": {"Si–H": 1.493}, "bond_order": 0.92, "relaxed_force_constant_N_per_m": 271, "ligand's_intrinsic_charge_e": -0.16}, {"ligand": "Me", "count": 3, "distances_Å": {"Si–C": 1.873}, "bond_order": 0.91, "relaxed_force_constant_N_per_m": 285, "ligand's_intrinsic_charge_e": -0.29}], "angles_degrees": {"C–Si–C": [110], "C–Si–H": [109]}, "centre's_charge_e": {"intrinsic": 1.03, "Bader": 2.81}, "dipole_moment_D": 0.59, "highest_filled_level_eV": -8.54, "orbital_gap_eV": 8.36, "zero_point_energy_kJ_per_mol": 311.5, "entropy_at_298_K_J_per_mol_K": 331, "strongest_harmonic_infrared_bands_[cm⁻¹,km/mol]": [[868, 61], [911, 317], [1273, 77], [2176, 158], [3130, 58]], "atoms_Å": "Si 0.000 0.000 0.000; H -1.474 -0.203 0.126; C 0.868 -1.176 1.171; H 0.572 -0.993 2.206; H 1.953 -1.056 1.107; H 0.632 -2.216 0.934; C 0.400 1.775 0.447; H 0.096 2.003 1.471; H -0.112 2.474 -0.218; H 1.474 1.962 0.366; C 0.504 -0.354 -1.769; H -0.006 0.313 -2.466; H 1.581 -0.216 -1.899; H 0.263 -1.381 -2.051"}}, {"species": "SiMe3", "name": "trimethylsilicon", "formula": "C3H9Si", "spin": "doublet", "⟨S²⟩_in_ωB97M-V": 0.751, "starts_relaxed": {"by the learned potential": 16, "by DFT, until clearly higher": 1}, "in_PBE0-D3(BJ)": {"bonds_to_the_centre": [{"ligand": "Me", "count": 3, "distances_Å": {"Si–C": 1.879}, "bond_order": 0.93, "relaxed_force_constant_N_per_m": 273, "ligand's_intrinsic_charge_e": -0.28}], "angles_degrees": {"C–Si–C": [110]}, "centre's_charge_e": {"intrinsic": 0.85, "Bader": 2.1}, "centre's_intrinsic_spin_population": 0.89, "dipole_moment_D": 0.73, "highest_filled_level_eV": -5.2, "orbital_gap_eV": 3.71, "zero_point_energy_kJ_per_mol": 287.4, "entropy_at_298_K_J_per_mol_K": 337, "strongest_harmonic_infrared_bands_[cm⁻¹,km/mol]": [[725, 30], [860, 192], [1261, 46], [3029, 30], [3112, 22]], "atoms_Å": "Si 0.000 0.000 0.000; C 0.054 0.152 1.872; H -0.564 -0.611 2.349; H 1.072 0.048 2.250; H -0.323 1.133 2.182; C 1.090 1.308 -0.794; H 0.731 2.309 -0.529; H 1.080 1.225 -1.882; H 2.124 1.222 -0.457; C -1.767 0.159 -0.618; H -2.412 -0.603 -0.177; H -2.173 1.140 -0.350; H -1.819 0.059 -1.704"}}, {"species": "H", "name": "hydrogen atom", "formula": "H", "smiles": "[H]", "spin": "doublet", "⟨S²⟩_in_ωB97M-V": 0.75}], "run_times": ["search over shapes, conformers and spins, with the learned potential OrbMol-v2, 2 runs (13 to 14 atoms): 18 to 21 s each on 4 vCPUs (AMD EPYC).", "PBE0-D3(BJ) relaxations and vibrations, in the DFT code, 3 runs (1 to 14 atoms): 4 to 30 s each on 4 vCPUs (AMD EPYC, Intel Xeon).", "single points in four functionals, with PBE0's charges and bond orders, in the DFT code, 3 runs (1 to 14 atoms): 7 to 48 s each on 4 vCPUs (AMD EPYC, Intel Xeon).", "CCSD(T) in a triple-zeta basis, and MP2 in a quadruple-zeta one, in the DFT code, 2 runs (13 to 14 atoms): 14 to 43 s each on 16 vCPUs (AMD EPYC).", "CCSD(T) in a triple-zeta basis, and MP2 in a quadruple-zeta one, in the DFT code (1 atoms): 2 s on 4 vCPUs (AMD EPYC).", "PBE0-D3(BJ) single points of the two unrelaxed fragments, in the DFT code (13 atoms): 4 s on 4 vCPUs (AMD EPYC)."]}